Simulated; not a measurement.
{"formula": "Cs3AuF2", "space_group": "Pmc2_1", "property": "relaxed structure and formation energy", "method": {"name": "r²SCAN+rVV10", "program": "our DFT code"}, "notes": ["A learned potential took the relaxation's first steps, and DFT finished it. No distortion of lower symmetry was looked for, except any that an order of spins or orbitals brings, so the crystal may be unstable against one.", "The values with spin–orbit coupling rest on a further run, with no atom moved. All the others leave it out. In our tests on six compounds, our DFT code and VASP differed by 0.01 eV per atom on average in the coupling's effect on the formation energy.", "The hull is built from a list of measured and predicted phases of these elements, in the same method. Most of those were relaxed by a learned potential and then loosely by DFT, which in a few left the potential's cell as it was.", "In our tests the cohesive energies of 22 transition metals missed by 0.4 eV per atom on average, and a compound carries its elements' errors in proportion.", "A label such as Cs1 counts that element's sites, in the structure's order.", "The formation energy is relative to bcc Cs, fcc Au and F₂ molecules.", "Our list of phases has no other structure of this formula, so none was compared.", "In our tests on compounds of Rh, Ir, Pd, Pt or Au with oxygen or a halogen, the gap in r²SCAN+rVV10 was typically 30 to 50% narrower than HSE06's, which may itself be too wide.", "With spin–orbit coupling a gap in r²SCAN+rVV10 is usually too narrow, so it needn't be nearer the real one than the gap without."], "values": {"formation_energy_eV_per_atom": -1.997, "energy_above_hull_meV_per_atom": 56, "cohesive_energy_eV_per_atom": 3.32, "band_gap_eV": 2.71, "gap_is_direct": false, "least_direct_gap_eV": 2.73, "density_g_per_cm3": 5.56, "volume_Å3_per_atom": 31.52, "magnetic_order": "none", "formation_energy_with_spin_orbit_eV_per_atom": -1.976, "band_gap_with_spin_orbit_eV": 2.61, "least_direct_gap_with_spin_orbit_eV": 2.62, "dimensions_of_bonding": 3, "is_polar": true, "nearest_neighbours_Å": {"Cs–F": 2.84, "Cs–Au": 3.58}, "neighbours": {"Cs1": "2 F at 2.88 Å (90° apart) and 4 Au (2 at 3.58 and 2 at 3.62 Å)", "Cs2": "4 F (2 at 2.86, 1 at 2.92 and 1 at 2.98 Å) and 2 Au at 3.58 Å [CsF₄, all to one side, with angles of 78, 83, 91 and 131°]", "Cs3": "5 F (1 at 2.84 and 4 at 3.01 Å) and 1 Au at 3.74 Å", "Au": "7 Cs (4 at 3.58, 2 at 3.62 and 1 at 3.74 Å)", "F1": "6 Cs (1 at 2.92, 1 at 2.98 and 4 at 3.01 Å) [FCs₆ octahedron, angles 85 to 95°]", "F2": "5 Cs (1 at 2.84, 2 at 2.86 and 2 at 2.88 Å) [FCs₅ square pyramid]"}, "shortest_distances_of_other_pairs_Å": {"Cs–Cs": 3.85}, "lowest_mixture_of_other_formulas": [{"formula": "CsF", "space_group": "Fm-3m", "share_of_atoms": 0.667, "formation_energy_eV_per_atom": -2.919, "structure_is_from": "the Materials Project"}, {"formula": "CsAu", "space_group": "Cmcm", "share_of_atoms": 0.333, "formation_energy_eV_per_atom": -0.321, "structure_is_from": "Alexandria"}], "energy_above_that_mixture_meV_per_atom": 56}, "structure": {"cell": {"a": 4.072, "b": 12.501, "c": 7.431}, "sites": [["Cs", "2a", 0, 0.0894, 0], ["Cs", "2a", 0, 0.3167, 0.3502], ["Cs", "2b", 0.5, 0.4038, 0.8523], ["Au", "2b", 0.5, 0.1405, 0.6127], ["F", "2a", 0, 0.4973, 0.5992], ["F", "2b", 0.5, 0.2383, 0.1133]], "relaxed_in": "r²SCAN+rVV10", "before_relaxation": {"source": "a calculated one from the Alexandria database", "space_group": "Pmc2_1", "cell": {"a": 4.226, "b": 12.756, "c": 7.757}, "sites": [["Cs", "2a", 0, 0.0923, 0], ["Cs", "2a", 0, 0.3142, 0.3562], ["Cs", "2b", 0.5, 0.4061, 0.8688], ["Au", "2b", 0.5, 0.1392, 0.623], ["F", "2a", 0, 0.4928, 0.6105], ["F", "2b", 0.5, 0.2394, 0.1214]]}}, "notes_on_the_results": {"notes": ["The CsAu in the mixture lies 4 meV per atom below a measured form, which is in space group Pm-3m (COD 1517937).", "The relaxed crystal is itself among the listed phases, one from Alexandria.", "No moments survive from a start with parallel spins.", "The band gap is indirect, from the zone-boundary point k = (0.5, 0, 0) to the zone-boundary point k = (0.5, 0.5, 0). At their nearest, the two edges' k-points lie 0.25 Å⁻¹ apart. The least direct gap lies at the zone-boundary point k = (0.5, 0, 0). Here k is in the reciprocal axes of the conventional cell."], "on_the_method": {"known_error": "On compounds with a large volume per atom in our tests, it missed measured formation enthalpies by 0.06 eV per atom and volumes by 1.7% on average. Its competing phases and elements may have used any of our builds. Put on one zero, their energies agreed within 0.13 meV per atom in nine of ten, but about one magnetic run in fifty ended in another state."}}, "run_times": {"relaxation_and_ground_state": ["The learned potential PET-MAD, first guess at the structure, which DFT may not use (12 atoms): 13 s on 4 vCPUs (AMD EPYC).", "Our DFT code, r²SCAN+rVV10 single point, 3 runs (12 atoms): from 19 s (30 k-points, spin-polarised) to 30 s (135 k-points) on 4 vCPUs, summing to 72 s.", "Our DFT code, r²SCAN+rVV10 relaxation (12 atoms, 30 k-points, 6 steps): 20 s on 16 vCPUs (Intel Xeon).", "Our DFT code, r²SCAN+rVV10 single point with band energies, 2 runs (12 atoms, 24 k-points): 12 s (bands at 31 k-points) and 25 s (bands at 68 k-points) on 16 vCPUs (Intel Xeon).", "Our DFT code, r²SCAN+rVV10 single point with band energies (12 atoms, 24 k-points, bands at 13 k-points): 20 s on 4 vCPUs (AMD EPYC).", "Our DFT code, r²SCAN+rVV10+SOC single point with band energies, 2 runs (12 atoms, 16 k-points): 24 s (bands at 11 k-points) and 27 s (with a search for the band edges over many further k-points) on 16 vCPUs (Intel Xeon).", "Together these used 36 vCPU-minutes."]}}